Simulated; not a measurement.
{"formula": "EuOI", "space_group": "P4/nmm", "property": "relaxed structure and formation energy", "method": {"name": "r²SCAN+rVV10", "program": "our DFT code", "known_error": "On layered crystals in our tests, it missed measured formation enthalpies by 0.08 eV per atom and volumes by 1.9% on average. Its competing phases and elements may have used any of our builds. Put on one zero, their energies agreed within 0.13 meV per atom in nine of ten, but about one magnetic run in fifty ended in another state."}, "notes": ["A learned potential took the relaxation's first steps, and DFT finished it. No distortion of lower symmetry was looked for, except any that an order of spins or orbitals brings, so the crystal may be unstable against one.", "The hull is built from a list of measured and predicted phases of these elements, in the same method. Most of those were relaxed by a learned potential and then loosely by DFT, which in a few left the potential's cell as it was.", "Our list of phases has no other structure of this formula, so none was compared.", "r²SCAN can make the volume of a compound of divalent Eu 5% too small. It also binds trivalent Eu too weakly, by about 0.6 eV for each Eu atom beyond its usual error, in our test against measurement."], "caution": "Some of these results are doubtful; see the notes after them.", "values": {"formation_energy_eV_per_atom": -2.538, "energy_above_hull_meV_per_atom": 0, "cohesive_energy_eV_per_atom": 4.77, "band_gap_eV": 0.0, "states_at_fermi_level_per_eV_per_atom": 0.68, "unenhanced_sommerfeld_coefficient_mJ_per_K2_per_mol_of_atoms": 1.61, "density_g_per_cm3": 6.67, "volume_Å3_per_atom": 24.47, "magnetic_order": "ferromagnetic", "kind_of_order_is_decided_in_this_method": true, "net_moment_μB_per_formula_unit": 6.0, "formation_energy_with_spin_orbit_eV_per_atom": -2.556, "band_gap_with_spin_orbit_eV": 0.0, "states_at_fermi_level_with_spin_orbit_per_eV_per_atom": 0.74, "dimensions_of_bonding": 2, "is_polar": false, "nearest_neighbours_Å": {"Eu–O": 2.3, "Eu–I": 3.41}, "neighbours": {"Eu": "4 O at 2.30 Å and 4 I at 3.41 Å [EuO₄I₄ square antiprism; 1 more I at 4.21 Å]", "O": "4 Eu at 2.30 Å", "I": "4 Eu at 3.41 Å"}, "shortest_distances_of_other_pairs_Å": {"Eu–Eu": 3.63}, "lowest_mixture_of_other_formulas": [{"formula": "Eu2O2I", "space_group": "I4/mmm", "share_of_atoms": 0.833, "formation_energy_eV_per_atom": -2.946, "structure_is_from": "our own calculations"}, {"formula": "I2", "share_of_atoms": 0.167}], "energy_above_that_mixture_meV_per_atom": -83}, "measured": ["Measured at an unlisted temperature: a = 3.993 Å and c = 9.186 Å (Bärnighausen, Journal für Praktische Chemie 14, 313, 1961; COD 1534199). The relaxed volume is 0.2% larger. In the measured cell, the relaxed fractional coordinates put every atom within 0.06 Å of its measured place.", "Measured: volume 24.41 Å³/atom (diffraction)."], "structure": {"origin_choice": 2, "cell": {"a": 3.98, "c": 9.267}, "sites": [["Eu", "2c", 0.25, 0.25, 0.1236], ["O", "2a", 0.75, 0.25, 0], ["I", "2c", 0.25, 0.25, 0.6694]], "relaxed_in": "r²SCAN+rVV10", "before_relaxation": {"source": "a measured one from the Crystallography Open Database", "space_group": "P4/nmm", "origin_choice": 2, "cell": {"a": 3.993, "c": 9.186}, "sites": [["Eu", "2c", 0.25, 0.25, 0.12], ["O", "2a", 0.75, 0.25, 0], ["I", "2c", 0.25, 0.25, 0.675]]}}, "notes_on_the_results": {"notes": ["The values with spin–orbit coupling rest on a further run, with no atom moved and the spins started along c. All the others leave it out. In our tests on six compounds, our DFT code and VASP differed by 0.01 eV per atom on average in the coupling's effect on the formation energy. The coupling's change in the states at the Fermi level is only rough, above all near a band's edge, since its tetrahedra aren't corrected for the bands' curvature.", "Spin–orbit coupling's changes are from two runs, with it and without it. The run without it is a repeat on version 0.2.0, since a first one ended in another state. The run without it has the ground state's energy to within 3 meV per atom, and no repeat with it ended clearly lower, though a few starts can't rule out a lower state. The first runs, with the coupling and without it, were on our DFT code, and the repeats on 0.2.0.", "The states at the Fermi level are averaged over about 0.1 eV. Its bands overlap so little that this average may be what gives it most of them, so they and the Sommerfeld coefficient are only rough.", "Through its 4 O and 4 I, Eu shares faces with 4 Eu, edges with 4 Eu, and corners with 4 Eu.", "The strongest bonds, judged by their lengths, form layers, and the shortest contact between those is I–I at 4.22 Å.", "The formation energy is relative to distorted bcc Eu (antiferromagnetic in r²SCAN+rVV10), O₂ molecules and solid I₂.", "Its Eu has a moment of about 6 μB, which marks it as trivalent, or nearly so. The real trivalent ion has no moment in its ground state, since its orbital moment, which is left out here, cancels its spin. r²SCAN+rVV10 also puts its one empty majority-spin 4f level at or just above the Fermi level, which closes any real gap or makes it far too narrow.", "It has no gap, as the valence and conduction bands overlap, by at least 0.13 eV. r²SCAN puts europium's filled 4f states too high, which often closes a gap, and then makes its magnetic order unreliable. In that functional the crystal's electrons nearly fill whole bands, so the real one may well be a semiconductor.", "r²SCAN+rVV10 can choose the wrong magnetic order in a metal."]}, "run_times": {"relaxation_and_ground_state": ["Our DFT code, r²SCAN+rVV10 single point, 12 runs (spin-polarised): from 11 s (6 atoms, 64 k-points) to 20 s (6 atoms, 128 k-points, light settings) on 4 vCPUs (AMD EPYC), summing to 2.9 min.", "Our DFT code, r²SCAN+rVV10 single point, 4 runs (spin-polarised, light settings): from 10 s (12 atoms, 108 k-points) to 21 s (24 atoms, 64 k-points) on 16 vCPUs (AMD EPYC), summing to 63 s.", "Our DFT code, r²SCAN+rVV10 relaxation, 4 runs (6 atoms, spin-polarised): from 14 s (256 k-points, 7 steps) to 46 s (600 k-points, 5 steps) on 16 vCPUs (AMD EPYC), summing to 1.7 min.", "Our DFT code, r²SCAN+rVV10 single point with band energies (6 atoms, 588 k-points, bands at 160 k-points, spin-polarised): 20 s on 16 vCPUs (AMD EPYC).", "Our DFT code, r²SCAN+rVV10 single point with band energies (6 atoms, 588 k-points, bands at 10 k-points, spin-polarised): 28 s on 4 vCPUs (AMD EPYC).", "Our DFT code, r²SCAN+rVV10 single point with density of states (6 atoms, 128 k-points, 1,024-point k-mesh for the density of states, spin-polarised): 10 s on 16 vCPUs (AMD EPYC).", "Our DFT code, r²SCAN+rVV10+SOC single point with density of states (6 atoms, 128 k-points, 1,024-point k-mesh for the density of states): 88 s on 16 vCPUs (AMD EPYC).", "Our DFT code, r²SCAN+rVV10+SOC single point with density of states, 2 runs (6 atoms, 128 k-points, 1,024-point k-mesh for the density of states): 3.9 to 7.2 min each on 4 vCPUs (Intel Xeon).", "Our DFT code, r²SCAN+rVV10 single point with density of states (6 atoms, 128 k-points, 1,024-point k-mesh for the density of states, spin-polarised): 36 s on 4 vCPUs (Intel Xeon).", "Together these used 2.3 vCPU-hours."]}}